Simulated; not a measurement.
{"formula": "YAu", "space_group": "Pnma", "property": "plasma frequency and Fermi velocity", "method": {"name": "r²SCAN", "program": "The DFT code and BoltzTraP2 26.3.1", "known_error": "In our tests on 28 metals, its plasma frequencies missed the measured ones by 13% in the median and were mostly too high, most of all in the magnets Fe and FeSn, at 1.7 and 2.6 times the measured."}, "notes": ["BoltzTraP2 interpolated the bands from 3450 irreducible k-points. The sums over the Fermi surface are at 300 K, without spin–orbit coupling. The plasma frequency is Drude's, unscreened. All electrons are taken to have one mean free path λ, which isn't calculated. Correlations that make electrons heavier are left out."], "values": {"plasma_frequency_eV": 3.05, "rms_fermi_velocity_1e5_m_per_s": 3.17, "resistivity_times_mean_free_path_1e-16_ohm_m2": 18.7, "lowest_plasma_frequency_eV": 2.77, "highest_plasma_frequency_eV": 3.27, "resistivity_times_mean_free_path_along_best_axis_1e-16_ohm_m2": 15.9, "resistivity_times_mean_free_path_along_worst_axis_1e-16_ohm_m2": 21.9}, "structure": {"cell": {"a": 7.189, "b": 4.7, "c": 5.638}, "sites": [["Y", "4c", 0.1872, 0.25, 0.1509], ["Au", "4c", 0.0397, 0.25, 0.6558]], "relaxed_in": "r²SCAN", "starting_structure": "a calculated one from the Alexandria database"}, "ground_state": {"method": "r²SCAN", "program": "dft", "energy_above_hull_meV_per_atom": 10, "magnetic_order": "none"}, "notes_on_the_results": {"notes": ["The plasma frequency is 3.27 eV along a, 3.08 along b and 2.77 along c, with a root mean square of 3.05. On their own k-mesh, these sums have 0.84 states per eV and atom at the Fermi level.", "The resistivity times λ is 15.9 × 10⁻¹⁶ Ω m² along a, 19.4 along b and 21.9 along c, with a harmonic mean of 18.7.", "The remaining notes are on the crystal's structure and ground state.", "The crystal lies 10 meV per atom above another structure of this formula, one from the Materials Project in space group Cmcm."]}, "run_times": {"this_property": ["r²SCAN single point with band energies (8 atoms, 240 k-points, bands at 81 k-points): 48 s on 4 vCPUs (Intel Xeon).", "r²SCAN single point with band energies, 10 runs (8 atoms, 240 k-points): from 9 s (bands at 320 k-points) to 40 s (bands at 1,150 k-points) on 16 vCPUs, summing to 3.2 min.", "BoltzTraP2, band interpolation and Boltzmann transport, 4 runs (8 atoms, 6 bands): from 4 s (81 irreducible k-points) to 11 s (1,253 irreducible k-points) on 4 vCPUs (AMD EPYC), summing to 23 s.", "BoltzTraP2, band interpolation and Boltzmann transport (8 atoms, 6 bands, 3,450 irreducible k-points): 45 s on 32 vCPUs (AMD EPYC).", "Together these used 80 vCPU-minutes."]}}